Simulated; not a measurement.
{"formula": "TiRuRhSn", "space_group": "F-43m", "property": "magnetic ground state among collinear orders", "method": {"name": "r²SCAN", "program": "dft", "known_error": "On metals with no moment on V to Ni or in an f shell in our tests, it told rightly whether a magnet has a net moment or is an antiferromagnet in 4 of 7, gave moments to 7 of 18 that have no magnetic order, and made weak magnets' moments several times too large. Its competing phases and elements may have used any of our builds. Put on one zero, their energies agreed within 0.13 meV per atom in nine of ten, but about one magnetic run in fifty ended in another state."}, "notes": ["The moments are spins alone, and a site's is that within a sphere whose radius is about 0.4 of its atom's shortest bond.", "The values with spin–orbit coupling rest on a further run, with no atom moved and the spins started along c. All the others leave it out.", "The polarisation is averaged over about 0.1 eV.", "The magnetic orders were compared without spin–orbit coupling, which is strong on Ru and Rh, and can change which is lowest.", "r²SCAN can give a metal moments that are too large, or that the real one lacks, and can choose the wrong order."], "caution": "Some of these results are doubtful; see the notes after them.", "values": {"magnetic_order": "ferromagnetic", "kind_of_order_is_decided_in_this_method": false, "net_moment_μB_per_formula_unit": 1.0, "magnetisation_T": 0.19, "site_moments_μB": {"Ti": 0.1, "Ru": 0.46, "Rh": 0.45}, "spin_polarisation_at_fermi_level_percent": 97, "whole_band_gap_of_the_insulating_spin_eV": 0.27, "with_spin_orbit": {"sizes_of_spin_moments_μB": {"Ru": 0.46, "Rh": 0.44}, "net_spin_moment_μB_per_formula_unit": 0.99}, "without_it_on_the_same_k_points": {"sizes_of_spin_moments_μB": {"Ru": 0.46, "Rh": 0.45}, "net_spin_moment_μB_per_formula_unit": 1.0}, "list_of_orders": [{"order": "parallel spins", "energy_meV_per_magnetic_atom": 0}, {"order": "spins opposed in 1/6 of the Rh–Ru pairs at 3.14 Å", "energy_meV_per_magnetic_atom": 13.8}, {"order": "spins opposed in 1/3 of the Rh–Ru pairs at 3.14 Å (0.2 μB on Rh)", "energy_meV_per_magnetic_atom": 15.3}, {"order": "no moments", "energy_meV_per_magnetic_atom": 29}]}, "structure": {"cell": {"a": 6.289}, "sites": [["Ti", "4a", 0, 0, 0], ["Ru", "4c", 0.25, 0.25, 0.25], ["Rh", "4d", 0.75, 0.75, 0.75], ["Sn", "4b", 0.5, 0.5, 0.5]], "relaxed_in": "r²SCAN", "starting_structure": "a calculated one from the Alexandria database"}, "ground_state": {"method": "r²SCAN", "program": "dft", "energy_above_hull_meV_per_atom": 76}, "notes_on_the_results": {"notes": ["The search of orders reached a lower form with another magnetic state, so the kind of order isn't decided.", "By their coarse meshes of k-points, the list's energies can be several meV off.", "The search of magnetic orders also led to another form, with space group I-4m2 and 15.45 Å³ per atom, which is 30 meV per atom lower, and which the energy above the hull doesn't count. That form has no moments.", "This is the lowest state, but for one that is told of below, found from ten collinear starts. The list's distances and energies, per Ru or Rh atom, are from rougher runs with fewer k-points, on the structure relaxed from parallel spins. With the two compared states relaxed and with the full k-points, the best other state of short period (spins opposed in 1/3 of the pairs at 3.14 Å) lies 8.9 meV per Ru or Rh atom higher. An order that turns over less often, as with two layers up and two down, or unevenly, as with one spin in four, lies closer to parallel spins, at +6.3 meV per Ru or Rh atom with the full k-points, but isn't counted as the best other state.", "The best other state, which lay at +15.3 meV per Ru or Rh atom in the rougher runs, has relaxed into a structure that differs from the ground state's by a strain of up to 2.8%. A start with parallel spins that is relaxed from there falls into another state of its spins, and ends in another form, 30 meV per atom below the one whose results are given here. So the difference between the orders holds a change of structure, and isn't only a coupling of the spins.", "It is a half-metal, with its gap in the minority spin."]}}